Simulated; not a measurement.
{"formula": "RbC3O3", "space_group": "C2/m", "property": "dielectric response", "method": {"name": "r²SCAN perturbation theory, at 0 K", "program": "dft", "known_error": "In our tests against measurements, in r²SCAN, electronic permittivities of main-group and closed-shell compounds were typically 4% too high (65 crystals), and static ones under 20 were 4% off (85, mostly measured at room temperature)."}, "notes": ["In our tests on crystals that have gaps under 1.5 eV and no Pb or Bi, the electronic permittivity was up to 40% off.", "The indices and the reflectance, at normal incidence, hold well below the gap and above the vibrations, and the polarisability is by Clausius and Mossotti's relation. A single permittivity is a mean over directions, and the single index and the reflectance follow from the mean electronic permittivity. The principal indices are listed lowest first, and the birefringence is their spread.", "Tensors have x along a and y in the plane of a and b, and a Born tensor is that of the atom at its site's listed position, with a row for each direction of the field. An element's sites are numbered in the structure's order.", "The listed frequencies are harmonic, at Γ and transverse, with each degenerate set given once. Stability away from Γ wasn't calculated.", "The remaining notes are on the crystal's structure and ground state.", "The gap in r²SCAN is typically 20 to 30% too narrow, by our tests."], "caution": "Some of these results are doubtful; see the notes after them.", "structure": {"cell": {"a": 12.476, "b": 8.4, "c": 3.765, "beta": 97.91}, "sites": [["Rb", "4i", 0.1621, 0, 0.5859], ["C", "4g", 0, 0.3232, 0], ["C", "8j", 0.0891, 0.4119, 0.8689], ["O", "4g", 0, 0.1754, 0], ["O", "8j", 0.1643, 0.3395, 0.7573]], "relaxed_in": "r²SCAN", "starting_structure": "a measured one from the Crystallography Open Database"}, "values": {"static_permittivity": 8.14, "electronic_permittivity": 3.49, "ionic_permittivity": 4.65, "refractive_index": 1.87, "principal_refractive_indices": [1.555, 1.951, 2.057], "birefringence": 0.502, "reflectance_below_the_gap": 0.091, "electronic_polarisability_Å3_per_formula_unit": 10.6, "static_permittivity_tensor": [[8.52, 0, 0.45], [0, 7.7, 0], [0.45, 0, 8.19]], "electronic_permittivity_tensor": [[3.77, 0, -0.79], [0, 3.81, 0], [-0.79, 0, 2.89]], "born_charges_e": [{"site": "Rb", "mean": 1.47, "tensor": [[1.59, 0, -0.03], [0, 1.7, 0], [-0.21, 0, 1.13]]}, {"site": "C1", "mean": 0.85, "tensor": [[-0.7, 0, 0.32], [0, 3.17, 0], [0.55, 0, 0.09]]}, {"site": "C2", "mean": 0.94, "tensor": [[1.95, -1.64, -0.78], [-1.51, 0.09, 0.61], [-0.83, 0.79, 0.77]]}, {"site": "O1", "mean": -1.38, "tensor": [[-0.47, 0, -0.01], [0, -3.04, 0], [-0.12, 0, -0.65]]}, {"site": "O2", "mean": -1.41, "tensor": [[-2.17, 1.03, 0.64], [1.01, -1.0, -0.3], [0.72, -0.47, -1.06]]}], "infrared_active_frequencies_cm-1": [55, 55, 103, 104, 122, 227, 395, 397, 415, 681, 735, 743, 1067, 1068, 1292, 1520, 1527, 1628], "permittivity_that_each_adds": [1.71, 0.31, 0.12, 0.97, 0.83, 0.37, 0.01, 0.0, 0.0, 0.0, 0.0, 0.0, 0.0, 0.0, 0.0, 0.18, 0.15, 0.0], "other_optical_frequencies_cm-1": [42, 66, 85, 87, 103, 108, 128, 351, 365, 441, 443, 462, 463, 549, 831, 864, 1268, 1270, 1588, 1598, 1677], "highest_polar_longitudinal_frequency_cm-1": 1628}, "ground_state": {"method": "r²SCAN", "program": "dft", "energy_above_hull_meV_per_atom": 264, "magnetic_order": "none"}, "notes_on_the_results": {"notes": ["The least direct gap is only 1.16 eV in r²SCAN, whose gaps are usually too narrow, so the electronic permittivity and the figures that grow with it may be too large. In our tests r²SCAN's ε∞ was 7% above measurement in GaAs, but 29% in Cu₂O, whose band edge has d states.", "Of the 4.65 that the ions add to the mean permittivity, 1.71 comes from the vibration at 55 cm⁻¹ (kinetic energy 47% Rb, 33% O and 20% C), 0.97 from that at 104 cm⁻¹ (44% Rb, 36% O and 20% C) and 0.83 from that at 122 cm⁻¹ (49% Rb, 29% O and 22% C). The polar vibrations' mean frequency, weighted by what each adds and taken over inverse squares, is 74 cm⁻¹.", "The lowest optical vibration's kinetic energy is 100% Rb, and the highest one's 64% C and 36% O.", "The structure's symmetry forbids piezoelectricity."]}, "run_times": {"this_property": ["r²SCAN DFPT Γ-point phonons, permittivity and Born charges with their ground state (14 atoms, 112 k-points, further k-points of its own for the field's response): 28 s on 16 vCPUs (AMD EPYC)."]}}